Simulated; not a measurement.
{"film": "amorphous In–Zn oxide (In:Zn = 1:3)", "defect": "one added H", "method": "Plane-wave PAW DFT in VASP 6.6.1, with the potentials In_d, Ga_d_GW, Zn, O and H, at 450 eV, in a periodic amorphous cell of about 72 metal atoms, made self-consistent at the one k-point (¼, ¼, ¼). Each run begins with a rough one in PBEsol, which in a charged cell gives a BRMIX warning, as it starts from neutral atoms. Every run is a single point at a structure that r²SCAN relaxed in our DFT code, in a cell that a learned potential had quenched. A defect's structure is a minimum from a search about one site. It needn't be the lowest there, nor its charge the stable one. The cell has one defect for about 100 O, and a uniform background cancels any charge. Its O are matched to the perfect film's by the least movement, which also names any vacant site, and a distance from the defect is from the nearest of that site and its H. r²SCAN and LAK are meta-GGAs, and HSE06 is a screened hybrid. A shift is a core electron's binding energy, as XPS sees it, less its element's mean in the perfect cell. An initial-state shift has no hole, and is that of the depth of r²SCAN's 1s level, for the metals too. A shift with the hole comes from the cost in total energy of taking an electron from one atom's O 1s, In 3d, Ga 2p or Zn 2p shell and out of the cell, while the valence electrons relax, without spin, and the atoms and the other core electrons are held. That cost less the 1s level's depth is set against its mean over eight O, or two atoms of that metal, drawn at random from the perfect cell, and the difference is added to the initial-state shift. A defect's cell is aligned with the perfect one on the levels of the half of the atoms that lie furthest from the defect. The atoms described are any hydroxyl's O, the nearest metal to any H on metal and, where electrons are trapped, the nearby metal or pair of metals whose spheres gain most s electrons in r²SCAN. Beside an H, those must also match the metals that hold the electrons in our DFT code. If that leaves no O or no metal, the most changed one is added, which is that within 4 Å whose 1s level the defect moves most, up or down. In, Ga and Zn count as bonded to O within 2.65, 2.35 and 2.5 Å, and to H within 2.45, 2.2 and 2.25, and H to O within 1.3.", "film's_making": "The film is modelled by 7 cubic, periodic and stoichiometric cells of 153 atoms, with no surface and no hydrogen of their own. A learned potential cooled each from a melt, at 30 K/ps from 1,900 to 700 K, at no pressure. Most compositions were cooled more slowly, but those like this one then tend to crystallise. 3 more of this film's cells were dropped for beginning to crystallise. r²SCAN relaxed the cells to zero pressure, though a cube keeps a shear stress of about 1 GPa, and aged them: it put a vacancy (neutral, and +2) or a proton at each O, or a hydride beside each metal atom, relaxed, undid that and relaxed again, and kept any form that was over 0.04 eV lower with no O–O or metal–metal bond. A wider search can still find lower ones. A sputtered or ALD film isn't made so, and its structure may differ.", "known_errors": "An initial-state shift can have the wrong sign beside a defect: in our first 450 or so defects, r²SCAN's hole added 0.4 to 1.0 eV at a hydroxyl, and took 0.3 to 1.0 eV from a metal with trapped electrons, 0.2 ± 0.1 from a hydride's metal and 0.1 ± 0.2 from an O beside a vacancy. Beside a charged defect that was alone, with no free carriers, the shifts would be roughly 0.2 eV higher for each positive charge and lower for each negative one, which can be 100% of them, and that isn't added. The few drawn atoms leave the zero of the shifts with a hole unsure by about 0.04 eV, or 8% of a shift of 0.5 eV. In five defects' cells, a cutoff of 600 eV or four k-points moved r²SCAN's shifts by at most 0.01 eV, or 2% of their mean size. Between gases, such shifts were within about 5% of those of PySCF with all electrons, though each metal had only two or three gases. No larger cell was tried, and no second code has repeated a film.", "lab_check": "Against hydroxyls' measured O 1s shifts in eight crystalline hydroxides and oxyhydroxides, r²SCAN's were 14% (0.16 eV) off on average, mostly too small, which passes our bar of 25%. LAK's and HSE06's were 12% off. In amorphous InGaZnO₄, ZnGa₂O₄ and ZnAl₂O₄, seven separations of O 1s from a metal's line, less the same in that metal's own oxide, were 92% (0.23 eV) off in r²SCAN, which misses that bar, though the sources themselves scatter by 0.1 to 0.3 eV. The shifts of metal–metal bonds in GaSe and InSe had the right sign and were 33% too small, but are too few for a test. No shift at a vacancy or a hydride was checked.", "series": "XPS shifts: added H atoms in amorphous In–Zn oxide (In:Zn = 1:3)", "cell": {"name": "cell 1, site 94", "atoms_with_no_defect": "In18 Zn54 O81", "side_Å": 12.35, "film's_density_g/cm³": 6.03}, "charge": "−1", "hydrogen_is": "a hydroxyl", "atoms_within_4_Å_of_the_defect_or_described_below,_by_their_numbers_in_this_cell,_xyz_in_Å": "H 153: 0.00 0.00 0.00; O 94: 0.05 0.93 -0.26; O 128: 0.21 -2.11 -0.24; Zn 62: 0.81 0.79 -2.06; O 130: -1.44 0.03 2.00; O 117: 1.90 -0.34 1.53; In 7: 0.18 -1.52 1.93; Zn 46: -1.10 -1.69 -1.58; In 11: -1.20 2.02 1.07; Zn 48: 1.94 1.62 1.23; O 124: -0.35 -0.46 -2.94; O 114: -2.71 -1.16 -0.66; O 90: 2.59 -0.15 -1.81; Zn 28: 3.08 -0.81 0.01; O 136: 0.57 2.37 2.30; Zn 31: -2.91 -1.17 1.31; Zn 35: -3.23 0.56 -1.42; O 146: -3.12 1.82 0.16; O 95: 1.02 2.71 -2.26; Zn 21: 1.66 -3.03 -1.26; O 72: -1.79 -2.72 1.78; O 144: 3.01 2.22 -0.23; Zn 26: -0.67 -3.78 0.58; O 152: -1.08 3.78 -0.55; In 8: 2.62 -5.51 -0.79", "about_this_form": ["Its H is bonded as at charge +1, and metals nearby trap the two further electrons. Except in Ga-rich films with no In, such forms nearly always lie over their site's form at +1 in HSE06, even with the Fermi level at the conduction edge.", "The film doesn't go back once this defect is undone, so its changes include a lasting rearrangement."], "atoms": [{"line": "O 1s of atom 94", "is": "a hydroxyl's O", "neighbours_(and_how_many_O_each_metal_has)": "Zn at 1.96 Å (4 O), In at 2.13 Å (6 O); H at 0.966 Å", "from_the_defect_Å": 0.97, "in_the_perfect_film": "Zn at 1.92 Å (4 O), In at 2.09 Å (6 O), In at 2.15 Å (5 O)", "moved_from_there_Å": 0.43, "initial-state_shift_in_r²SCAN_eV": 0.39, "of_which_the_change_from_the_perfect_film_eV": 1.05, "shift_with_the_hole_eV": {"r²SCAN": 1.27, "LAK": 1.43, "HSE06": 1.29}}, {"line": "In 3d of atom 8", "is": "a metal with a share of the trapped electrons", "neighbours": "O at 2.13, 2.15, 2.27 and 2.35 Å; nearest metal Zn at 2.70 Å", "from_the_defect_Å": 6.16, "in_the_perfect_film": "O at 2.09, 2.10, 2.11, 2.16, 2.45 and 2.58 Å; nearest metal Zn at 2.99 Å", "moved_from_there_Å": 0.49, "s_electrons_gained_in_r²SCAN": 0.1, "initial-state_shift_in_r²SCAN_eV": 0.12, "of_which_the_change_from_the_perfect_film_eV": 0.06, "shift_with_the_hole_eV": {"r²SCAN": -0.35, "LAK": -0.4, "HSE06": -0.42}}], "other_atoms_within_4_Å": {"columns": "the atom (and its neighbours), its distance from the defect in Å, its initial-state shift in r²SCAN, and the change in that from the perfect film, in eV", "rows": ["O 128 (InZn3) 2.13 -0.13 -0.43", "Zn 62 (4 O) 2.35 -0.27 0.16", "O 130 (In3Zn) 2.47 -0.29 -0.04", "O 117 (In2Zn2) 2.47 -0.20 -0.10", "In 7 (6 O, was 5 O) 2.47 -0.05 0.26", "Zn 46 (4 O) 2.56 -0.19 0.13", "In 11 (6 O) 2.58 -0.22 -0.07", "Zn 48 (4 O) 2.81 -0.31 -0.38", "O 124 (Zn4) 2.99 -0.09 0.32", "O 114 (Zn4) 3.03 0.22 0.11", "O 90 (Zn4) 3.16 0.31 -0.11", "Zn 28 (4 O) 3.18 -0.13 0.02", "O 136 (In2Zn2) 3.35 0.04 0.04", "Zn 31 (4 O) 3.40 -0.20 0.05", "Zn 35 (4 O) 3.58 0.22 0.03", "O 146 (In2Zn2) 3.62 0.12 0.00", "O 95 (Zn4) 3.67 -0.02 -0.21", "Zn 21 (3 O, was 4 O) 3.68 0.67 1.00", "O 72 (InZn3, was Zn3) 3.71 -0.15 -0.06", "O 144 (InZn3) 3.75 -0.18 -0.20", "Zn 26 (4 O, was 3 O) 3.89 0.22 -0.33", "O 152 (In2Zn2) 3.97 0.06 -0.16"]}, "initial-state_shifts_in_r²SCAN_of_the_cell's_80_O_other_than_a_hydroxyl's": {"mean_change_from_the_perfect_film_of_the_12_within_4_Å_eV": -0.07, "greatest_eV": {"here": 0.45, "at_the_same_sites_in_the_perfect_film": 0.66}, "number_over_+0.8_eV": {"here": 0, "at_the_same_sites_in_the_perfect_film": 0}}, "rough_addition_to_the_shifts_beside_the_defect_if_it_were_alone,_with_no_background_or_free_carriers,_as_a_point_charge_in_the_film's_calculated_static_permittivity_eV": -0.21, "mean_seconds_for_one_hole_on_16_vCPUs,_with_the_last_two_starting_from_r²SCAN's_orbitals": {"the start in PBEsol": 176, "r²SCAN": 286, "LAK": 483, "HSE06": 1980}, "run_times": ["r²SCAN ground state, with core levels and field gradients, in VASP, 2 runs (153 to 154 atoms): 464 to 521 s each on 16 vCPUs (AMD EPYC).", "single points with a core hole in r²SCAN, then LAK, then HSE06, in VASP, 2 runs (154 atoms): 2,728 to 3,123 s each on 16 vCPUs (Intel Xeon).", "LAK ground state, with core levels and field gradients, in VASP (154 atoms): 434 s on 16 vCPUs (AMD EPYC).", "HSE06 ground state, with core levels and field gradients, in VASP (154 atoms): 2,477 s on 16 vCPUs (AMD EPYC)."]}